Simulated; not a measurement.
{"material": "amorphous Si₂₁Ge₁₂Te₃₈Se₂₉", "nominal_atomic_percent": {"Ge": 12.0, "Se": 29.0, "Si": 21.0, "Te": 38.0}, "how_its_cells_were_made": "A learned potential (a NEP) cooled 6 melts of about 100 atoms (starting temperature 1200 K) at 0.7 K/ps, under 0.3 GPa, and another, PET-MAD, annealed them. VASP, in r²SCAN+rVV10 without spin, then relaxed each glass's atoms and volume at 0 K. The melts were cooled under a load, which was chosen to bring six trial glasses near their measured densities. So fast a quench leaves more disorder than a real glass has, and the composition may really crystallise or unmix.", "cells": 6, "density": {"method": "The volume that VASP's r²SCAN+rVV10 gave after the learned potential's quench.", "known_error": "It was about 4% under the measured density in 32 chalcogenide glasses and films.", "g_per_cm3": 4.26}, "thermal_conductivity": {"method": "Calculated by the harmonic theory of Allen and Feldman, in r²SCAN+rVV10 without spin, by our plane-wave PAW DFT code. That relaxed each cell's atoms again at its volume, to 0.003 eV/Å, and found its force constants by perturbation theory, at 300 eV and Γ. They were interpolated to 4×4×4 wavevectors, with the long-ranged forces of the Born charges. Those forces are left out in cell 3, where the filled and empty levels at that k-point, which may be a defect's, lie within 0.5 eV, and the levels there are smeared by 0.05 eV. A mode's diffusivity sums its couplings to the others by the heat flux, and we gave that sum's delta function a Gaussian's standard deviation of 0.38 to 0.39 meV, which is four spacings of the lower half of the modes. The modes have Bose–Einstein statistics, and the structure is frozen at every temperature. Anharmonicity, the long free paths of sound waves, any electrons' heat and a film's interfaces are left out.", "known_error": "It usually reads low, and it failed its check on changes. For about 35 chalcogenide glasses and films at room temperature, it gave a median of about 0.75 of the measured value, and 0.6 to 1.15 for eight in ten. Most bulk selenides read about 0.7, as did Ge₂Sb₂Te₅, the best-measured film, while one laboratory's films and two Te-rich glasses mostly read high. It followed the changes among bulk Ge–Ga–Se glasses, but among like tellurides it did worse than assuming none. Other temperatures are unchecked, and many such glasses soften or crystallise below 600 K.", "numerical_tests": "In tests on about ten chalcogenide cells, another k-point moved the value at 300 K by up to 4%, and the recommended 500 eV by about 1% at most. Leaving out the Born charges' forces lowered it by 2 to 6%. VASP's force constants, with our own sum, gave 7% more in one cell. Twice the atoms moved GeSe₂'s by −1 ± 3%.", "at_300_k_w_per_m_k": 0.118, "its_standard_error_over_the_cells": 0.004, "by_cell_at_300_k_w_per_m_k": {"1": 0.112, "2": 0.128, "3": 0.106, "4": 0.128, "5": 0.112, "6": 0.124}, "thermal_diffusivity_at_300_k_mm2_per_s": 0.103, "by_temperature_w_per_m_k": {"100 K": 0.107, "150 K": 0.113, "200 K": 0.116, "250 K": 0.117, "300 K": 0.118, "400 K": 0.119, "500 K": 0.12, "600 K": 0.12}}, "minimum_thermal_conductivity": {"method": "Cahill and Pohl's formula, for comparison, with the speeds of sound from Voigt's averages of VASP's r²SCAN+rVV10 elastic constants. For those a learned potential proposed how the ions follow a strain.", "known_error": "It reads high. For about 35 chalcogenides, the value at 300 K was a median 1.3 times the measured one, and 1.1 to 2.1 for eight in ten. Such cells' Young's moduli average about 14% under the measured ones, so the speeds are probably a little low.", "longitudinal_and_transverse_speeds_km_per_s": [2.21, 1.19], "at_300_k_w_per_m_k": 0.24, "at_high_temperature_w_per_m_k": 0.25}, "thermodynamics": {"method": "Our harmonic sums over the same r²SCAN+rVV10 modes of our DFT code, at constant volume.", "known_error": "They weren't checked against measurements. They leave out anharmonicity, expansion, the glass transition and the configurational entropy.", "heat_capacity_j_per_g_k": {"100 K": 0.191, "150 K": 0.227, "200 K": 0.248, "250 K": 0.26, "300 K": 0.268, "400 K": 0.277, "500 K": 0.281, "600 K": 0.284}, "vibrational_entropy_at_300_k_j_per_k_and_mole_of_atoms": 40.3, "zero_point_energy_mev_per_atom": 31.0}, "vibrations": {"method": "Our sums over the same harmonic r²SCAN+rVV10 modes and Allen–Feldman diffusivities of our DFT code, with the cells pooled. A participation ratio is 1 where all atoms share a mode's energy equally.", "known_error": "They weren't checked against measurements. In four cells of various glasses, VASP's wavenumbers agreed within about 5 cm⁻¹ (root mean square). So small a cell describes the lowest band poorly, and overstates a localised mode's participation ratio.", "columns": ["per cent of the modes", "their mean diffusivity in mm²/s", "per cent of the conductivity at 300 K", "their mean participation ratio at Γ", "per cent of the infrared intensity at Γ, by the Born charges of cells 1, 2, 4, 5 and 6"], "by_wavenumber_per_cm": {"0 to 50": [17.4, 0.279, 50.7, 0.34, 1.1], "50 to 100": [26.4, 0.13, 35.5, 0.37, 3.8], "100 to 150": [14.6, 0.05, 7.5, 0.24, 4.5], "150 to 200": [10.5, 0.013, 1.3, 0.09, 4.9], "200 to 250": [8.3, 0.009, 0.7, 0.06, 8.7], "250 to 300": [2.3, 0.005, 0.1, 0.04, 4.1], "300 to 350": [4.0, 0.009, 0.3, 0.04, 12.6], "350 to 400": [7.4, 0.041, 2.5, 0.07, 38.9], "400 to 450": [6.4, 0.025, 1.2, 0.07, 16.6], "450 to 500": [2.5, 0.009, 0.2, 0.04, 4.7], "500 to 550": [0.2, 0.0, 0.0, 0.02, 0.1]}}, "dielectric_response": {"method": "Perturbation theory in r²SCAN+rVV10 by our DFT code, on one shifted k-point, with the ions' part from the harmonic modes at Γ. One soft mode can dominate that part in a cell, so these are medians over cells 1, 2, 4, 5 and 6.", "known_error": "These weren't checked against measurements, and defect levels in a quenched cell's gap can inflate them. In 99 chalcogenide cells the electronic constant was a median 6% above that of a method in VASP, and the static one 9%. In cells 1, 4 and 6, the program warned that the k-points may be too few for this response.", "electronic_dielectric_constant": 7.82, "static_dielectric_constant": 11.1, "mean_born_charges_e": {"Ge": 1.88, "Se": -1.44, "Si": 2.17, "Te": -0.72}}, "run_times": ["r²SCAN+rVV10 relaxation, perturbation theory with a field and Allen–Feldman sums in our DFT code, 5 runs (100 atoms): 1,011 to 1,242 s each on 16 vCPUs (AMD EPYC).", "r²SCAN+rVV10 relaxation, perturbation theory and Allen–Feldman sums in our DFT code (100 atoms): 949 s on 16 vCPUs (AMD EPYC)."]}